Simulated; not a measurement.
{"formula": "Sc10RuPd3", "space_group": "P6_3/mmc", "property": "Mössbauer parameters", "of": {"nucleus": "99Ru"}, "method": {"name": "r²SCAN", "program": "dft", "known_error": "In our tests its isomer shifts missed 11 measured ones by 0.06 mm/s on average, of a range of 1.9."}, "notes": ["The parameters are for atoms at rest. Velocities are for the γ ray of 89.4 keV. The coupling is eQVzz, for the excited level's tabulated quadrupole moment Q of +231 mb (Stone, IAEA, INDC(NDS)-0833, 2021).", "The hyperfine field rests on the calculated magnetic order, leaves out its orbital and dipolar parts, which can be as large, and isn't given as a value. In our tests on two oxides, with parallel spins, it was 0.9 and 2.9 times the measured one.", "The isomer shift is against Ru metal, from the density at the nucleus by a straight line that is fitted to the measured shifts of 11 sites. Four of those are complex ions, which we calculated in salts of our own choice. We haven't compared this nucleus's calculated couplings with measured ones.", "The gradients are those of the magnetic state, whose order, uneven filling of the orbitals or slight distortion can give a site a gradient or an asymmetry that the structure's symmetry forbids."], "caution": "The crystal's structure or ground state is in some doubt; see the notes after the results.", "structure": {"cell": {"a": 8.682, "c": 8.822}, "sites": [["Sc", "2a", 0, 0, 0], ["Sc", "6h", 0.5414, 0.0828, 0.25], ["Sc", "12k", 0.2061, 0.4122, 0.0563], ["Ru", "2c", "1/3", "2/3", 0.25], ["Pd", "6h", 0.8814, 0.7628, 0.25]], "relaxed_in": "r²SCAN", "starting_structure": "a guess, made by putting other elements into another crystal's structure, and relaxing or resizing it with learned potentials"}, "values": {"sites": {"Ru": {"isomer_shift_mm_per_s": 0.53, "quadrupole_coupling_mm_per_s": 0.7, "Vzz_1e21_V_per_m2": 9.05, "asymmetry": 0, "Vzz_axis": "along c", "contact_hyperfine_field_T": null}}}, "ground_state": {"method": "r²SCAN", "program": "dft", "energy_above_hull_meV_per_atom": 5, "magnetic_order": "ferromagnetic"}, "notes_on_the_results": {"notes": ["At Ru the calculation gives a contact hyperfine field of +0.1 T, counted as positive along the crystal's net spin moment.", "By Löwdin's projections, Ru's d orbitals hold 7.72 electrons, and dxy + dx²−y² − (dxz + dyz)/2 − dz² is −0.03, with z along the axis of Vzz. These counts move charge from anions to cations, so they compare only between sites with like neighbours, and to about 0.03 electron. A positive imbalance makes Vzz more positive, but uneven p orbitals, which aren't counted, often outweigh it.", "The remaining notes are on the crystal's structure and ground state.", "DFT often gives a metal weak moments that the real one lacks, so this one's may not be real."]}, "run_times": {"this_property": ["r²SCAN single point with electric field gradients, 2 runs (28 atoms, spin-polarised): 71 s (5×5×5 k-mesh) and 1.8 min (6×6×6 k-mesh) on 16 vCPUs (Intel Xeon).", "r²SCAN single point (28 atoms, 6×6×6 k-mesh, spin-polarised): 84 s on 16 vCPUs (AMD EPYC).", "Together these used 69 vCPU-minutes."]}}